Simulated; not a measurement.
{"material": "AlN with Mg on 16.7% of the cation sites and Hf on 16.7% of the cation sites, as a (0001) film at -2% biaxial strain", "series": ["AlN with 8 Mg on cation sites and 8 X on cation sites, in a cell of 48 formula units, as a film at -2% strain: the element X changes", "AlN with n Mg on cation sites and n Hf on cation sites, in a cell of 48 formula units, as a film at -2% strain: the number n changes", "AlN with 8 Mg on cation sites and 8 Hf on cation sites, in a cell of 48 formula units, as a film: the strain changes", "AlN with 8 X on cation sites and 8 Hf on cation sites, in a cell of 48 formula units, as a film at -2% strain: the element X changes"], "method": "Plane-wave PAW DFT in our DFT code, with static nuclei, in a neutral periodic cell of 48 formula units, Al32Mg8Hf8N48. Structures were searched with the learned potential PET-MAD, which also proposed the steps, and relaxed on r²SCAN+rVV10's forces at the k-point (¼, ¼, ¼). Values in r²SCAN, PBEsol and LDA are each relaxed again in that functional, on its own lattice, and HSE06's are single points on the r²SCAN+rVV10 structures. Energies, gaps and charges are taken on four k-points that include Γ, after a search for lower electronic states, which also tries spin in the main method, and in the others if the gap is narrow. A gap is between the last filled and the first empty level there, a defect's included. The smooth cutoff is centred at 570 eV, or 510 eV in HSE06. The film is a bulk cell with no surfaces, whose plane is held at this strain from the same composition's stress-free wurtzite phase (positive is tensile). Its height is free. The cations are in one fixed quasi-random arrangement. Coordinations are Hoppe's effective ones, with their weighted bond lengths. The layered structure is the wurtzite's own cell, relaxed with each column's mean buckling held at zero, so it needn't be a minimum. Two cells' levels are lined up by the mean electrostatic potential at their N atoms. There is no vibrational, surface or interface energy.", "known_errors": ["The checks against measurements give mean differences, for r²SCAN+rVV10 unless another method is named. Our marks were set beforehand. A value's is in brackets, and changes between compositions or stresses have to be within 50% of their size, with 80% going the right way.", "The lattice constant a, against AlScN and GaScN films: 0.8% off on 13 values (mark 1%); the changes are 31% off; 9 of 9 go the right way. This met our marks.", "The ratio c/a, against AlScN, AlBN, GaScN and ZnMgO films: 0.9% off on 20 values (mark 1.5%); the changes are 33% off; 12 of 12 go the right way. This met our marks.", "The HSE06 gap, against AlScN, AlBN, AlYN and ZnMgO films: 12% off on 13 values (mark 10%); the changes are 39% off; 7 of 8 go the right way. This missed our marks.", "The dopant's share past which rock salt is lower than wurtzite, against where it first appears in films: 33% off on 4 values (mark 25%). This missed our marks. It's 49% against 35 to 40% in AlScN, 37% against 58% in ZnMgO, and 19% against 30% in AlCrN.", "Other dopants weren't checked, nor the effects of vacancies or strain.", "VASP's r²SCAN+rVV10 differs by 1% on 7 energies (of 339 meV per formula unit on average).", "In undoped crystals, on 33 energies (of 350 meV per formula unit on average), the differences from the RPA are 3% for r²SCAN+rVV10, 5% for r²SCAN, 9% for PBEsol, 6% for LDA and 4% for HSE06.", "A doped cell's stress-free phases are searched twice, the second time harder. So a lower form may remain.", "Another quasi-random arrangement of the dopants changed 36 energies between phases by 5% on average, and 27 meV per formula unit at most."], "energy_over_the_wurtzite_phase_meV_per_formula_unit": {"layered hexagonal (held flat)": {"r²SCAN+rVV10": 400.9, "r²SCAN": 406.8, "PBEsol": 365.9, "LDA": 370.0, "HSE06": 401.0, "methods_agree_on_the_sign": "yes"}}, "lowest_of_these": {"r²SCAN+rVV10": "wurtzite", "r²SCAN": "wurtzite", "PBEsol": "wurtzite", "LDA": "wurtzite", "HSE06": "wurtzite"}, "changes": {"from": "AlN with Mg on 16.7% of the cation sites and Hf on 16.7% of the cation sites, as a (0001) film at 0% biaxial strain", "the layered hexagonal (held flat) phase's energy over the wurtzite phase's, in meV per formula unit": {"r²SCAN+rVV10": 146.7, "r²SCAN": 143.9, "PBEsol": 143.7, "LDA": 149.5, "HSE06": 143.9, "methods_agree_on_the_sign": "yes"}, "the wurtzite phase's gap, in eV": {"r²SCAN+rVV10": -0.04, "r²SCAN": -0.04, "PBEsol": -0.06, "LDA": -0.03, "HSE06": -0.1, "methods_agree_on_the_sign": "too close to tell"}, "the wurtzite phase's last filled and first empty levels, in eV": {"HSE06": [-0.05, -0.15]}}, "phases": {"wurtzite": {"search": "PET-MAD relaxed 17 starts, of which 17 kept this phase, and r²SCAN+rVV10 refined 1.", "r²SCAN+rVV10": {"a_A": 3.171, "c_A": 5.13, "c_over_a": 1.618, "mean_u": 0.3811, "least_and_most_buckling_of_a_column_A": [0.42, 0.71], "volume_per_cation_site_A3": 22.34, "by_element": {"Al": {"coordination": 3.9, "bond_A": 1.887, "bader_charge_e": 2.5}, "Mg": {"coordination": 3.9, "bond_A": 2.04, "bader_charge_e": 1.69}, "Hf": {"coordination": 3.9, "bond_A": 2.027, "bader_charge_e": 2.31}, "N": {"coordination": 3.8, "bond_A": 1.924, "bader_charge_e": -2.33}}, "mean_stress_in_the_plane_GPa": -7.1}, "r²SCAN": {"a_A": 3.175, "c_A": 5.141}, "PBEsol": {"a_A": 3.179, "c_A": 5.137}, "LDA": {"a_A": 3.154, "c_A": 5.091}, "gap_eV": {"r²SCAN+rVV10": 2.62, "r²SCAN": 2.64, "PBEsol": 2.2, "LDA": 2.19, "HSE06": 3.37}}, "layered hexagonal (held flat)": {"r²SCAN+rVV10": {"a_A": 3.171, "c_A": 4.627, "c_over_a": 1.459, "mean_u": 0.5, "least_and_most_buckling_of_a_column_A": [0.0, 0.0], "volume_per_cation_site_A3": 20.15, "by_element": {"Al": {"coordination": 3.3, "bond_A": 1.802, "bader_charge_e": 2.52}, "Mg": {"coordination": 3.6, "bond_A": 1.943, "bader_charge_e": 1.69}, "Hf": {"coordination": 4.1, "bond_A": 2.001, "bader_charge_e": 2.31}, "N": {"coordination": 3.3, "bond_A": 1.845, "bader_charge_e": -2.34}}, "mean_stress_in_the_plane_GPa": -39.3}, "r²SCAN": {"a_A": 3.175, "c_A": 4.656}, "PBEsol": {"a_A": 3.179, "c_A": 4.609}, "LDA": {"a_A": 3.154, "c_A": 4.552}, "gap_eV": {"r²SCAN+rVV10": 1.32, "r²SCAN": 1.38, "PBEsol": 0.93, "LDA": 0.84, "HSE06": 2.02}, "last_filled_and_first_empty_levels'_shifts_from_the_wurtzite_phase_eV": {"HSE06": [0.87, -0.48]}}}, "r²SCAN+rVV10_structure_of_the_wurtzite_phase": {"cell_A": [[9.513, 0.0, 0.0], [0.0, 10.985, 0.0], [0.0, 0.0, 10.26]], "fractional_positions": {"Al": "0.9940 0.0089 0.9966; 0.1671 0.2420 0.0001; 0.0027 0.1610 0.2482; 0.9943 0.0066 0.5014; 0.1607 0.2489 0.5029; 0.9992 0.1684 0.7485; 0.1662 0.4098 0.7473; 0.9958 0.6734 0.2603; 0.1617 0.9298 0.2516; 0.9960 0.4973 0.5153; 0.9890 0.6674 0.7473; 0.1648 0.9296 0.7509; 0.3290 0.1660 0.2557; 0.5038 0.4051 0.2529; 0.5066 0.2448 0.5027; 0.3365 0.4935 0.0038; 0.5051 0.7532 0.9903; 0.5041 0.9274 0.2562; 0.5120 0.7576 0.5087; 0.4995 0.9144 0.7472; 0.8318 0.2404 0.9918; 0.6685 0.1572 0.2557; 0.6698 0.9978 0.5013; 0.8333 0.2440 0.5066; 0.6681 0.1616 0.7417; 0.8274 0.4113 0.7462; 0.6599 0.5003 0.9905; 0.8349 0.9240 0.2545; 0.6726 0.4997 0.5124; 0.8313 0.7560 0.5072; 0.6689 0.6683 0.7511; 0.8355 0.9216 0.7505", "Mg": "0.1670 0.4064 0.2513; 0.3394 0.0001 0.0008; 0.3387 0.0066 0.4940; 0.3331 0.1612 0.7394; 0.5030 0.4132 0.7467; 0.3404 0.6674 0.7603; 0.6688 0.9938 0.9950; 0.8238 0.7603 0.9955", "Hf": "0.9972 0.4940 0.9903; 0.1547 0.7622 0.9877; 0.1678 0.7599 0.5126; 0.5026 0.2464 0.9965; 0.3332 0.6707 0.2308; 0.3355 0.4925 0.4977; 0.8353 0.4082 0.2548; 0.6694 0.6695 0.2491", "N": "0.9969 0.0017 0.1868; 0.1633 0.2362 0.1843; 0.9959 0.1687 0.4353; 0.1501 0.4160 0.4488; 0.9987 0.0057 0.6850; 0.1521 0.2534 0.6845; 0.9997 0.1732 0.9364; 0.1780 0.4098 0.9387; 0.9971 0.5134 0.1906; 0.1499 0.7612 0.1946; 0.9935 0.6623 0.4477; 0.1496 0.9236 0.4336; 0.9966 0.4988 0.7024; 0.1529 0.7565 0.7115; 0.9893 0.6631 0.9289; 0.1557 0.9338 0.9343; 0.3339 0.9998 0.2094; 0.5042 0.2429 0.2010; 0.3318 0.1889 0.4378; 0.5217 0.4122 0.4368; 0.3322 0.9821 0.6885; 0.5137 0.2428 0.6809; 0.3270 0.1724 0.9404; 0.4976 0.4237 0.9468; 0.3463 0.4905 0.1939; 0.5056 0.7661 0.1805; 0.3457 0.6746 0.4355; 0.5165 0.9103 0.4364; 0.3208 0.4968 0.6885; 0.5128 0.7500 0.6869; 0.3350 0.6621 0.9740; 0.4999 0.9045 0.9282; 0.6697 0.9992 0.1996; 0.8332 0.2372 0.1824; 0.6725 0.1642 0.4397; 0.8345 0.4144 0.4540; 0.6697 0.9974 0.6859; 0.8342 0.2484 0.6892; 0.6759 0.1669 0.9256; 0.8179 0.4070 0.9378; 0.6618 0.4917 0.1825; 0.8419 0.7586 0.2013; 0.6716 0.6640 0.4480; 0.8363 0.9171 0.4422; 0.6792 0.5071 0.6910; 0.8325 0.7536 0.6904; 0.6577 0.6596 0.9392; 0.8481 0.9251 0.9291"}}, "run_times": ["one phase's search with PET-MAD, and its r²SCAN+rVV10 relaxations in our DFT code, 2 runs (96 atoms): 214 to 272 s each on 8 vCPUs (AMD EPYC).", "one phase's r²SCAN+rVV10 relaxations in our DFT code as a clamped film, with starts and steps from PET-MAD (96 atoms): 308 s on 8 vCPUs (Intel Xeon).", "one route's r²SCAN+rVV10 relaxations and elastic bands in our DFT code, with starts and steps from PET-MAD (96 atoms): 753 s on 8 vCPUs (AMD EPYC 9755).", "r²SCAN+rVV10 single points in our DFT code, with a search for lower electronic states and Bader charges (96 atoms): 520 s on 8 vCPUs (AMD EPYC 9755).", "the phases, bands and saddle relaxed again in r²SCAN, in our DFT code, with steps from PET-MAD (96 atoms): 481 s on 8 vCPUs (AMD EPYC 9755).", "r²SCAN single points in our DFT code, with a search for lower electronic states (96 atoms): 305 s on 8 vCPUs (AMD EPYC 9755).", "the phases, bands and saddle relaxed again in PBEsol, in our DFT code, with steps from PET-MAD (96 atoms): 372 s on 8 vCPUs (AMD EPYC 9755).", "PBEsol single points in our DFT code, with a search for lower electronic states (96 atoms): 50 s on 8 vCPUs (AMD EPYC 9755).", "the phases, bands and saddle relaxed again in LDA, in our DFT code, with steps from PET-MAD (96 atoms): 529 s on 8 vCPUs (AMD EPYC 9755).", "LDA single points in our DFT code, with a search for lower electronic states (96 atoms): 48 s on 8 vCPUs (AMD EPYC 9755).", "HSE06 single points in our DFT code, with a search for lower electronic states (96 atoms): 64 s on one H100."]}